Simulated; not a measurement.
{"step": "the O vacancy + H₂ → 2 H on its cations", "site": "a vacancy of O", "place": "2.6 Å into the amorphous InGa₃Zn₂O₈ from interface 1, amorphous InGa₃Zn₂O₈ under amorphous Al₂O₃", "stack": "amorphous Al₂O₃ on amorphous InGa₃Zn₂O₈", "series": ["the reactions of one O vacancy (at O74, a vacancy of O) in a stack of amorphous Al₂O₃ on amorphous InGa₃Zn₂O₈, by the reagent", "the step the O vacancy + H₂ → 2 H on its cations, at the O vacancy of amorphous InGa₃Zn₂O₈ in a stack of amorphous Al₂O₃ on amorphous InGa₃Zn₂O₈, by its depth at interface 1, amorphous InGa₃Zn₂O₈ under amorphous Al₂O₃", "the O vacancy + H₂ → 2 H on its cations, at the vacancy that O74 leaves in a stack of amorphous Al₂O₃ on amorphous InGa₃Zn₂O₈, and in stacks made from the same glass, by the channel's share of In among In and Ga"], "model": "The clean cell has 270 atoms and is 11.0 × 11.0 Å in the plane. It repeats 14 Å of amorphous InGa₃Zn₂O₈ and 11 Å of amorphous Al₂O₃, with no vacuum. The periodic stack has 14 Å of amorphous InGa₃Zn₂O₈ and 11 Å of amorphous Al₂O₃, with two abrupt interfaces and no hydrogen. Both glasses were melted and quenched together, with walls to keep their cations from mixing, on the learned potential NEP89, and then annealed on the learned potential PET-MAD, while a restraint kept the layers from polarising along the normal. This one was chosen from 8 that r²SCAN relaxed, by their energies, gaps, built-in fields and odd coordinations. It was quenched as InGaZnO₄, and Ga then replaced half of the In, evenly in depth and on the sites with fewer neighbours. r²SCAN aged it by keeping whichever of 1022 local disturbances lowered it, and relaxed its atoms and its period at a fixed area. The glass rearranged on that replacement, with atoms moving by up to 2.2 Å, so a site may have other neighbours than in the InGaZnO₄ stack. It is one model of many possible local structures.", "method": "Plane-wave PAW DFT in our DFT code, with waves that fade out about a cutoff of 510 eV and end at 561, the one k-point (¼, ¼, ¼) and 0.01 eV of Gaussian smearing. A model of springs sketched routes for this step, with its possible partners and the sides from which they meet. A learned potential followed those, and proposed 2 routes. The meta-GGA r²SCAN took a single point at each one's top, and relaxed the ends of each, with all atoms free in a fixed lattice. It ran a climbing-image nudged elastic band of five inner images on 1 of them. The screened hybrid HSE06 then relaxed that route's ends and band again. The values in the double range-separated hybrid HISS are single points on HSE06's structures. The values in r²SCAN+rVV10 and the GGA RPBE are single points on r²SCAN's structures. The periodic images of each stage's fitted dipole are removed by this study's own model of layered dielectrics. Every functional's start, top and end were solved with a search for lower electronic states. This is one step at one site of one model, and another mechanism can be lower. The energies have no vibrations, tunnelling or temperature.", "known_errors": "Against 10 measured activation energies of H₂'s reaction with dangling bonds and of the H's loss, with zero-point terms, HSE06 was 0.35 eV off on average (16% of their size). That missed our marks, but beat predicting no change between like cases. The others' mean misses were: HISS 0.36 eV (17%), r²SCAN 0.39 eV (18%). At the Si and Ge of a channel, its barriers counted from H₂ in the gas were on average 0.33 eV too low (21%), and its energies to free an H atom 0.48 eV too high (18%). Some of the measured barriers count from H₂ dissolved in the oxide, which could move that first error by 0.1 eV (6%) either way. Those are all in Si, SiGe, SiC or SiO₂, and no other material's, passivant's or step's energy was checked. In 162 cases drawn at random, a wider search from another seed found a top over 0.1 eV lower in r²SCAN for 11, by up to 1.05 eV (65% of its barrier). In 124 cases, VASP's r²SCAN barrier on the same structures differed by 0.01 eV on average (0.9%). A site alone was relaxed once from the clean stack's structure, with no search for lower forms. ", "notes": ["The two paths differ in whether Zn53–O253 changes, so some of the functionals' spread may come from that."], "conventions": "The reaction energy is the end's less the start's. Each is this route's own local minimum, with the reactants or the products side by side, and their lowest form can lie well under it. Atoms keep their numbers in the clean stack, but for added ones and the site's own H, which follow those, and z runs across the layers. Each near atom is given in one periodic image, so a bond may cross the cell's edge. An IAO charge is an atom's charge in our DFT code's intrinsic atomic orbitals.", "bonds_in_HSE06": {"broken": ["Ga12–Zn53", "H271–H272"], "formed": ["Ga12–H271", "Zn44–H272", "Zn53–O253", "Zn53–H271", "Zn53–H272"]}, "barrier_eV": {"HSE06": 1.1, "HISS": 1.16, "r²SCAN": 1.05, "r²SCAN+rVV10": 1.05, "RPBE": 1.13}, "reverse_barrier_eV": {"HSE06": 1.28, "HISS": 1.47, "r²SCAN": 1.16, "r²SCAN+rVV10": 1.15, "RPBE": 0.94}, "reaction_energy_eV": {"HSE06": -0.18, "HISS": -0.31, "r²SCAN": -0.12, "r²SCAN+rVV10": -0.1, "RPBE": 0.19}, "eV over the neutral site alone and H₂ in the gas": {"start": {"HSE06": 0.44, "HISS": 0.36, "r²SCAN": 0.35, "r²SCAN+rVV10": 0.24, "RPBE": 0.85}, "top": {"HSE06": 1.54, "HISS": 1.53, "r²SCAN": 1.4, "r²SCAN+rVV10": 1.29, "RPBE": 1.98}, "end": {"HSE06": 0.26, "HISS": 0.06, "r²SCAN": 0.24, "r²SCAN+rVV10": 0.14, "RPBE": 1.04}}, "agreement_of_the_functionals": {"spread_of_the_barrier": "0.11 eV, or 10% of HSE06's barrier", "all_give_the_reaction_energy_one_sign": false}, "paths": {"HSE06": {"distance_along_it_angstrom": [0.0, 0.79, 1.7, 2.51, 3.43, 4.37, 5.31], "uncorrected_energy_eV": [0.0, 0.09, 0.36, 1.1, 0.38, 0.03, -0.18], "lengths_angstrom": {"Ga12–Zn53": [2.5, 2.47, 2.5, 2.78, 3.16, 3.12, 3.0], "Ga12–H271": [2.6, 2.49, 2.21, 1.75, 1.55, 1.57, 1.58], "Zn44–H272": [2.03, 2.05, 1.97, 1.64, 1.58, 1.59, 1.65], "Zn53–O253": [2.43, 2.5, 2.47, 2.2, 2.06, 2.04, 2.13], "Zn53–H271": [3.3, 2.88, 2.36, 1.9, 1.73, 1.73, 1.8], "Zn53–H272": [3.88, 3.56, 3.05, 2.79, 3.06, 2.65, 1.84], "H271–H272": [0.77, 0.76, 0.77, 1.19, 2.2, 2.52, 2.44]}}, "r²SCAN": {"distance_along_it_angstrom": [0.0, 0.46, 1.16, 2.11, 3.14, 4.42, 5.82], "uncorrected_energy_eV": [0.0, 0.03, 0.03, 0.26, 1.05, 0.24, -0.12], "lengths_angstrom": {"Ga12–Zn53": [2.47, 2.46, 2.46, 2.45, 2.76, 3.17, 2.97], "Ga12–H271": [2.6, 2.54, 2.6, 2.29, 1.73, 1.56, 1.58], "Zn44–H272": [2.02, 2.03, 2.05, 2.02, 1.63, 1.56, 1.64], "Zn53–H271": [3.29, 3.39, 3.05, 2.5, 1.87, 1.69, 1.77], "Zn53–H272": [3.88, 3.66, 3.68, 3.22, 2.81, 3.03, 1.84], "H271–H272": [0.77, 0.76, 0.76, 0.77, 1.22, 2.47, 2.44]}}}, "hydrogen's_vibrations_in_r²SCAN": {"moving_atoms_with_all_others_held": ["H271", "H272"], "harmonic_modes_per_cm": {"start": [226, 481, 582, 683, 923, 3970], "top": ["787i", 465, 858, 994, 1321, 1557], "end": [595, 715, 947, 1139, 1556, 1824], "H₂ in the gas": [4437]}, "zero_point_energy_to_add_eV": {"barrier": {"H": -0.104, "D": -0.073}, "top_over_H₂_in_the_gas": {"H": 0.05, "D": 0.03}, "reverse_barrier": {"H": -0.098, "D": -0.069}, "reaction_energy": {"H": -0.006, "D": -0.004}}}, "rates": {"about": "Estimates as (kT/h) exp(−barrier/kT), with any zero-point term above, and with no entropy or tunnelling. They are for atoms that already lie as at that end, so the supply of a reactant isn't in them. A barrier under 0.15 eV has none, nor has a path with no top between its ends, or an end that is held or that lies over a dip. The isotope ratio is from the harmonic partition functions of the modes above. An error of 0.1 eV is a factor of 18 at 125 °C, and of 6 at 400 °C.", "forward at 125 °C": {"log10_per_second": {"HSE06": 0.3, "HISS": -0.4, "r²SCAN": 0.9, "r²SCAN+rVV10": 0.9, "RPBE": -0.1}, "spread_in_decades": 1.3, "rate_over_that_with_D_for_every_moving_H": 3.5}, "forward at 400 °C": {"log10_per_second": {"HSE06": 5.7, "HISS": 5.2, "r²SCAN": 6.1, "r²SCAN+rVV10": 6.1, "RPBE": 5.5}, "spread_in_decades": 0.9, "rate_over_that_with_D_for_every_moving_H": 2.4}, "reverse at 125 °C": {"log10_per_second": {"HSE06": -2.0, "HISS": -4.4, "r²SCAN": -0.5, "r²SCAN+rVV10": -0.4, "RPBE": 2.3}, "spread_in_decades": 6.7, "rate_over_that_with_D_for_every_moving_H": 2.3}, "reverse at 400 °C": {"log10_per_second": {"HSE06": 4.3, "HISS": 2.9, "r²SCAN": 5.2, "r²SCAN+rVV10": 5.3, "RPBE": 6.8}, "spread_in_decades": 3.9, "rate_over_that_with_D_for_every_moving_H": 1.8}}, "electrons_in_HSE06": {"gap of amorphous InGa₃Zn₂O₈, eV": 2.86, "start": {"iao_charges": {"H271": -0.03, "H272": 0.04, "Ga12": 0.4, "Zn53": 1.31, "Zn44": 1.5}, "localised orbitals over the valence edge of amorphous InGa₃Zn₂O₈": [{"eV": 1.08, "spin": "both", "filling": 1.0, "largest_shares": {"Ga12": 0.25, "Zn53": 0.21, "O81": 0.1, "O83": 0.08}}, {"eV": 5.62, "spin": "both", "filling": 0.0, "largest_shares": {"Zn44": 0.06, "Zn53": 0.06, "Ga12": 0.05, "H271": 0.03}}]}, "top": {"iao_charges": {"H271": -0.1, "H272": -0.35, "Ga12": 0.66, "Zn53": 1.47, "Zn44": 1.46}, "localised orbitals over the valence edge of amorphous InGa₃Zn₂O₈": [{"eV": 1.54, "spin": "both", "filling": 1.0, "largest_shares": {"H272": 0.26, "Ga12": 0.14, "H271": 0.12, "Zn53": 0.08}}]}, "end": {"iao_charges": {"H271": -0.25, "H272": -0.54, "Ga12": 0.91, "Zn53": 1.5, "Zn44": 1.46}, "localised orbitals over the valence edge of amorphous InGa₃Zn₂O₈": [{"eV": 0.22, "spin": "both", "filling": 1.0, "largest_shares": {"H272": 0.3, "H271": 0.09, "Zn44": 0.09, "O104": 0.08}}]}}, "ends_in_HSE06": {"start": [{"atom": "H271", "bonds_angstrom": {"H272": 0.766}}, {"atom": "H272", "bonds_angstrom": {"H271": 0.766}}, {"atom": "Ga12", "bonds_angstrom": {"O268": 1.933, "O119": 1.944, "O103": 2.01, "Zn53": 2.496}, "bond_angles_degrees": [82.2, 97.6, 109.2, 111.1, 112.5, 139.6]}, {"atom": "Zn53", "bonds_angstrom": {"O81": 2.035, "O218": 2.073, "O129": 2.221, "Ga12": 2.496, "Zn44": 2.807}}, {"atom": "Zn44", "bonds_angstrom": {"O193": 1.918, "O83": 1.927, "O253": 2.035, "Zn53": 2.807}, "bond_angles_degrees": [57.7, 76.9, 82.9, 98.2, 118.9, 162.1]}], "end": [{"atom": "H271", "bonds_angstrom": {"Ga12": 1.58, "Zn53": 1.801}, "bond_angles_degrees": [125.1]}, {"atom": "H272", "bonds_angstrom": {"Zn44": 1.648, "Zn53": 1.835}, "bond_angles_degrees": [97.4]}, {"atom": "Ga12", "bonds_angstrom": {"H271": 1.58, "O268": 1.876, "O119": 1.896, "O103": 1.903}, "bond_angles_degrees": [86.0, 88.8, 105.2, 115.9, 118.4, 144.8]}, {"atom": "Zn53", "bonds_angstrom": {"H271": 1.801, "H272": 1.835, "O129": 2.057, "O81": 2.064, "O253": 2.13, "O218": 2.171}}, {"atom": "Zn44", "bonds_angstrom": {"H272": 1.648, "O193": 1.929, "O83": 1.984, "O253": 2.23}, "bond_angles_degrees": [77.5, 93.2, 93.8, 102.2, 103.4, 153.3]}]}, "near_atoms_in_HSE06_angstrom": {"start": {"H272": [0.78, -0.08, 0.95], "H271": [0.24, -0.41, 0.52], "Zn44": [-0.54, 1.45, 0.76], "O104": [1.23, -0.34, -2.04], "O193": [1.17, 2.17, 0.26], "Zn43": [2.11, 1.27, -1.21], "Ga12": [-2.12, -1.42, 0.09], "Zn53": [-2.32, 0.66, -1.27], "O268": [-0.84, -2.33, 1.21], "O83": [-2.17, 1.09, 1.72], "O264": [2.39, 0.1, 2.03], "O253": [-1.72, 2.78, -0.24], "Ga10": [-0.27, -0.21, -3.16], "Ga14": [2.48, -1.71, 1.77], "O81": [-2.05, -0.61, -2.83], "O129": [-1.02, 1.65, -2.77], "O138": [1.7, -2.96, 0.6], "Ga3": [-0.01, -3.47, -0.11], "O259": [-0.79, -0.63, 3.36], "O103": [-1.87, -3.06, -1.05], "Ga11": [2.03, 2.94, 1.65], "Al168": [-2.14, 0.54, 3.38], "Ga8": [-3.15, 2.58, 0.99], "O119": [-3.68, -1.67, 1.22], "Al178": [2.29, 0.91, 3.57], "O218": [-3.87, 1.83, -2.01], "Zn60": [-2.69, 1.61, -3.87], "Al169": [-3.48, -2.89, 2.51], "O102": [-5.49, -0.51, -0.76], "Ga7": [-5.42, -0.89, 1.1], "In40": [-3.36, -4.55, -0.53]}, "top, those over 0.1 Å from the start": {"H272": [0.0, 0.0, 0.0], "H271": [-1.14, -0.22, -0.24], "Zn44": [-0.38, 1.35, 0.85], "O104": [1.3, -0.31, -2.14], "O193": [1.2, 2.33, 0.26], "Ga12": [-2.2, -1.57, 0.1], "Zn53": [-2.32, 0.82, -1.32], "O253": [-1.73, 2.66, -0.27], "Ga14": [2.4, -1.66, 1.72], "O81": [-2.02, -0.64, -2.7]}, "end, those over 0.1 Å from the start": {"H272": [-0.56, 0.17, -0.54], "H271": [-2.94, -0.37, -0.46], "Zn44": [-0.42, 1.23, 0.71], "O104": [1.39, -0.29, -2.18], "Ga12": [-2.29, -1.64, 0.2], "Zn53": [-2.03, 0.93, -1.33], "O264": [2.26, 0.11, 2.01], "Ga14": [2.39, -1.69, 1.74], "O81": [-1.92, -0.62, -2.68], "O129": [-0.99, 1.7, -2.92], "O103": [-1.93, -3.1, -0.97], "Ga8": [-3.1, 2.5, 1.03], "O119": [-3.79, -1.76, 1.35], "Zn60": [-2.69, 1.69, -3.94], "Al169": [-3.56, -2.98, 2.62]}}, "run_times": ["r²SCAN relaxation in our DFT code (270 atoms): 85 s on 16 vCPUs (AMD EPYC).", "r²SCAN single point with a search for lower states in our DFT code, 5 runs (269 to 271 atoms): 137 to 198 s each on 16 vCPUs (AMD EPYC).", "sketches of the reaction's routes from a model of springs: 3 s on 2 vCPUs (AMD EPYC).", "searches for saddles and their ends with a learned potential, and not DFT (271 atoms): 34 s on one shared H100.", "r²SCAN single point in our DFT code, 2 runs (271 atoms): 57 to 82 s each on 16 vCPUs (AMD EPYC).", "r²SCAN relaxation of a reaction's end in our DFT code, 5 runs (269 to 271 atoms): 132 to 297 s each on 16 vCPUs (AMD EPYC).", "r²SCAN elastic band in our DFT code (271 atoms): 996 s on 16 vCPUs (AMD EPYC).", "HSE06 relaxation in our DFT code (270 atoms): 25 s on one H200.", "HSE06 single point with a search for lower states in our DFT code (270 atoms): 588 s on 32 vCPUs (AMD EPYC).", "HSE06 relaxation of a reaction's end in our DFT code, 3 runs (269 to 271 atoms): 14 to 21 s each on one H100.", "HSE06 elastic band in our DFT code (271 atoms): 117 s on one H100.", "HSE06 single point with a search for lower states in our DFT code, 2 runs (271 atoms): 38 s each on one H100.", "HSE06 single point with a search for lower states in our DFT code, 2 runs (269 to 271 atoms): 39 s each on one H200.", "HISS single point with a search for lower states in our DFT code, 4 runs (269 to 271 atoms): 50 to 67 s each on one H200.", "HISS single point with a search for lower states in our DFT code (270 atoms): 559 s on 32 vCPUs (AMD EPYC).", "RPBE single point with a search for lower states in our DFT code, 5 runs (269 to 271 atoms): 111 to 124 s each on 16 vCPUs (AMD EPYC).", "r²SCAN+rVV10 single point with a search for lower states in our DFT code, 5 runs (269 to 271 atoms): 151 to 207 s each on 16 vCPUs (AMD EPYC).", "r²SCAN displacements of hydrogen in our DFT code, 3 runs (271 atoms): 265 to 461 s each on 16 vCPUs (AMD EPYC)."]}